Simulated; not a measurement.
{"formula": "MgCr3O9", "space_group": "Cc", "property": "magnetic ground state among collinear orders", "method": {"name": "r²SCAN+U (U = 1 eV on Cr)", "program": "dft", "known_error": "On oxides and halides with a U in our tests, it told rightly whether a magnet has a net moment or is an antiferromagnet in 158 of 184, missed measured ordered moments by 0.3 μB on average, and gave an order to 10 of 11 that really have none. Its competing phases and elements may have used any of our builds. Put on one zero, their energies agreed within 0.13 meV per atom in nine of ten, but about one magnetic run in fifty ended in another state."}, "notes": ["The moments are spins alone, and a site's is that within a sphere whose radius is about 0.4 of its atom's shortest bond.", "A label such as Cr1 counts that element's sites, in the structure's order."], "caution": "Some of these results are doubtful; see the notes after them.", "structure": {"cell": {"a": 14.083, "b": 6.936, "c": 10.163, "beta": 126.91}, "sites": [["Mg", "4a", 0, 0.2337, 0], ["Cr", "4a", 0.1297, 0.4167, 0.8209], ["Cr", "4a", 0.2606, 0.0494, 0.7687], ["Cr", "4a", 0.3686, 0.3981, 0.6799], ["O", "4a", 0.0296, 0.342, 0.8394], ["O", "4a", 0.0873, 0.4638, 0.1574], ["O", "4a", 0.1438, 0.0447, 0.1061], ["O", "4a", 0.2301, 0.4429, 0.4925], ["O", "4a", 0.2238, 0.2151, 0.8529], ["O", "4a", 0.3397, 0.1154, 0.4012], ["O", "4a", 0.3443, 0.1567, 0.7219], ["O", "4a", 0.3878, 0.4639, 0.3212], ["O", "4a", 0.4733, 0.3916, 0.659]], "relaxed_in": "r²SCAN+U (U = 1 eV on Cr)", "starting_structure": "a calculated one from the Alexandria database"}, "values": {"magnetic_order": "antiferromagnetic", "kind_of_order_is_decided_in_this_method": true, "net_moment_μB_per_formula_unit": 0.0, "site_moments_μB": {"Cr1": [0.65, -0.65], "Cr2": [0.13, -0.13], "Cr3": [0.64, -0.64], "O1": [0.05, -0.05], "O2": [0.06, -0.06], "O8": [0.05, -0.05], "O9": [0.05, -0.05]}, "list_of_orders": [{"order": "the ground state's order (spins opposed in all of the Cr1–Cr3 pairs at 3.40 Å, none at 4.38 Å and none at 4.52 Å)", "energy_meV_per_magnetic_atom": -39}, {"order": "spins opposed in all of the Cr1–Cr3 pairs at 3.40 Å, none at 4.38 Å and all at 4.52 Å", "energy_meV_per_magnetic_atom": -39}, {"order": "spins opposed in all of the Cr1–Cr3 pairs at 3.40 Å, all at 4.38 Å and none at 4.52 Å", "energy_meV_per_magnetic_atom": -36}, {"order": "spins opposed in all of the Cr1–Cr3 pairs at 3.40 Å, all at 4.38 Å and all at 4.52 Å", "energy_meV_per_magnetic_atom": -35}, {"order": "parallel spins", "energy_meV_per_magnetic_atom": 0}]}, "ground_state": {"method": "r²SCAN+U", "program": "dft", "energy_above_hull_meV_per_atom": 113}, "notes_on_the_results": {"notes": ["By their coarse meshes of k-points, the list's energies can be several meV off.", "Spins are opposed in all of the Cr1–Cr3 pairs at 3.40 Å and in none at 4.38 Å. The spins form alternating (111) layers, 1.3 to 2.9 Å apart. The pairs that O bridges at over 140° are Cr–O–Cr at 3.40 Å (153°), all opposed.", "This is the lowest state found from 19 collinear starts. The list's distances and energies, per magnetic atom, are from rougher runs with fewer k-points, on one structure close to the final one. With the two compared states relaxed and with the full k-points, this state lies 13.0 meV per magnetic atom below parallel spins. The list leaves out further states, from +1.6 up. The atoms that count as magnetic here are 2/3 of the Cr.", "The electrons with a U may settle in several states, and this is the lowest that a search found in this cell.", "In our tests on oxides of tetravalent or pentavalent Cr, so narrow a gap in r²SCAN with a U was typically a quarter of HSE06's. So it may be several times too narrow, though the only one that we could set against measurement was too wide."]}}